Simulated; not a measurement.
{"formula": "La8Sn5Te", "space_group": "I-4", "property": "magnetic ground state among collinear orders", "method": {"name": "r²SCAN", "program": "dft", "known_error": "On metals with no moment on V to Ni or in an f shell in our tests, it told rightly whether a magnet has a net moment or is an antiferromagnet in 4 of 7, gave moments to 7 of 18 that have no magnetic order, and made weak magnets' moments several times too large. Its competing phases and elements may have used any of our builds. Put on one zero, their energies agreed within 0.13 meV per atom in nine of ten, but about one magnetic run in fifty ended in another state."}, "notes": ["The moments are spins alone, and a site's is that within a sphere whose radius is about 0.4 of its atom's shortest bond.", "A label such as La1 counts that element's sites, in the structure's order.", "The values with spin–orbit coupling rest on a further run, with no atom moved and the spins started along c. All the others leave it out.", "The polarisation is averaged over about 0.1 eV."], "caution": "Some of these results are doubtful; see the notes after them.", "values": {"magnetic_order": "ferromagnetic", "kind_of_order_is_decided_in_this_method": false, "net_moment_μB_per_formula_unit": 1.84, "magnetisation_T": 0.045, "site_moments_μB": {"La1": 0.09, "La2": 0.11, "Sn1": -0.03}, "spin_polarisation_at_fermi_level_percent": 47, "with_spin_orbit": {"net_spin_moment_μB_per_formula_unit": 1.68}, "without_it_on_the_same_k_points": {"net_spin_moment_μB_per_formula_unit": 1.67}, "list_of_orders": [{"order": "parallel spins", "energy_meV_per_magnetic_atom": 0}, {"order": "no moments", "energy_meV_per_magnetic_atom": 2.3}]}, "structure": {"cell": {"a": 9.813, "c": 9.817}, "sites": [["La", "8g", 0.0709, 0.3178, 0.9407], ["La", "8g", 0.0724, 0.1773, 0.3048], ["Sn", "2a", 0, 0, 0], ["Sn", "8g", 0.1264, 0.2491, 0.6233], ["Te", "2c", 0, 0.5, 0.25]], "relaxed_in": "r²SCAN", "starting_structure": "a calculated one from the Alexandria database"}, "ground_state": {"method": "r²SCAN", "program": "dft", "energy_above_hull_meV_per_atom": 16}, "notes_on_the_results": {"notes": ["By their coarse meshes of k-points, the list's energies can be several meV off.", "The magnetic order is undecided, since the lowest states are too close to rank with confidence. One of them has no moments, and the values are for another. The pairs that Te bridges at over 140° are La–Te–La at 6.49 Å (161°). DFT often gives a metal weak moments that the real one lacks, so this one's may not be real.", "This is the lowest state found from eight collinear starts. The list's distances and energies, per La, are from rougher runs with fewer k-points, on the structure relaxed from parallel spins. With the full k-points, and relaxed only where that promised a gain, the best other state lies 1.6 meV per La higher."]}}